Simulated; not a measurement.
{"material": "amorphous SrTiO₃", "defect": "interstitial Li", "method": "These results are calculated by density functional theory, in the hybrid HSE06 unless a key names another functional. The film is modelled by 6 periodic cells, with no surface, which were chosen from 8 for a low energy and a wide gap. First the learned potential PET-MAD-S 1.6 quenched them from the melt at about 60 K/ps, with springs to keep hot anions from pairing. r²SCAN then aged each by keeping whichever of over 100 local disturbances lowered it, and r²SCAN+rVV10 relaxed it to zero stress. Plain r²SCAN then relaxed its atoms once more. Each site is a random hollow of a cell. The film only relaxes about the defect, and isn't melted or annealed with it, so an impurity that was there during growth may be bonded otherwise. The search can move the defect by a bond or more, and to another place at each charge. Our plane-wave PAW DFT code relaxed each charge at fixed volume and spin, first in r²SCAN (500 eV) from distorted starts and from the neighbouring charges' structures, and then in HSE06 (450 eV) from the best of those, at Γ. Spin–orbit coupling and zero-point motion are left out. Charged cells have Kumagai and Oba's correction, and vertical levels that of Gake et al., both in our own code, with the film's dielectric constants from perturbation theory in r²SCAN, at Γ in one to three of its cells.", "known_error": "In our tests, mostly on vacancies, H and main-group guests in oxides and nitrides, a site's thermodynamic level in HSE06 moved by 0.05 eV in VASP at the same structures (root mean square), by 0.2 in a cell four times as large, and by 0.2 with 60% more starts, which moved a mean of six sites by 0.1. Most hardly moved, and a few by 1 eV or more. Those starts moved HSE06's vertical levels by 0.4 eV, and formation energies in both HSE06 and r²SCAN by 0.2, apart from two sites in Si₃N₄. Where we compared them, HSE06's gaps of such cells lay from about 1.5 eV under measured ones (SiO₂ and AlN) to about 1 over (Nb₂O₅), so whether a level near an edge is in a real film's gap isn't settled.", "check_against_measurements": "In HSE06, eleven vertical levels in amorphous oxides were 0.9 eV from measured absorption, photoemission and detrapping energies (root mean square), which misses our bar of 0.6, though an absorption also has the attraction that these leave out. The error in a change was 1.2 eV, against 2.1 for predicting none. HSE06's thermodynamic levels in two silicate glasses failed against redox potentials in melts: under 80% of pairs were in order, and changes were worse than predicting none. A melt compensates each charge and these cells don't, and the errors follow the defect's charge, by about 1 eV for each unit.", "definitions": "A level is the Fermi level at which two relaxed charges are equal in energy, whatever barrier lies between them. A vertical level keeps the atoms of its first charge, and has no attraction between electron and hole. Each method's edges are its own highest filled and lowest empty levels of the same cell with nothing added. They can be tail states, and they and the film's own traps can lie on the miscoordinated atoms that a fast quench leaves. U is the level at which a charge gains an electron less that at which it loses one. It is given only at sites where every carrier is on or beside the defect, and the spin on the Li changes in both steps with no bond between anions made or broken, so its mean needn't be the difference of the mean levels. A carrier counts as spread if under about half of it lies in a sphere of 15 atoms' volume. So small a cell can't hold a shallow, hydrogen-like state. A state with no unpaired electron is spin-restricted. Each method has its own state of each charge, which is the lowest that it found, except that one with a spread carrier has to be 0.7 eV lower to count, and one with a carrier trapped elsewhere 0.5 eV. Charges that weren't tried can be lower, as the film itself can trap further carriers. A bond is any contact within 0.45 Å of the covalent radii's sum that no third atom bridges at over 80°. Formation energies have the Fermi level at the method's own valence edge, and exchange atoms with bcc Li. They leave out what the glass itself gained, where undoing the defect shows a gain. If the Li held all the change, its formal valence would be the charge. An atom's spin or share is that in its Voronoi cell.", "charges_tried": ["+1", "0"], "site": "6 of 6", "place_angstrom": [0.93, 4.55, 0.67], "the_host_cells_atoms_by_number_of_bonds_in_r2scan": {"O": {"3": 15, "4": 42, "5": 6}, "Sr": {"6": 11, "7": 8, "8": 1, "9": 1}, "Ti": {"4": 4, "5": 14, "6": 3}}, "structure_before_relaxing_made_from_the_r2scan_host": {"lattice_angstrom": [[11.464, -0.147, -0.447], [-0.154, 11.948, -0.421], [-0.447, -0.413, 11.428]], "positions_angstrom": {"O1": [4.31, 3.38, 9.36], "O2": [9.69, 2.87, 1.45], "O3": [8.08, 9.52, 4.26], "O4": [0.43, 6.87, 7.25], "O5": [6.58, 5.36, 3.87], "O6": [7.07, 0.87, 1.46], "O7": [7.52, 3.92, 6.36], "O8": [5.19, -0.93, 2.92], "O9": [7.19, 2.65, 3.82], "O10": [8.88, 6.12, 5.21], "O11": [7.05, 2.69, 9.05], "O12": [3.0, 1.27, 5.42], "O13": [4.78, 1.73, 2.46], "O14": [0.93, 8.01, 1.34], "O15": [8.18, -0.38, 10.66], "O16": [4.66, 0.26, 7.65], "O17": [10.14, 4.43, 7.77], "O18": [1.79, -0.39, 3.72], "O19": [7.83, 6.13, 10.12], "O20": [3.42, 10.36, 5.35], "O21": [0.75, 3.83, 2.87], "O22": [0.67, 9.39, 8.2], "O23": [5.13, 7.46, 9.71], "O24": [3.5, 4.39, 2.93], "O25": [7.54, 9.97, 1.96], "O26": [10.21, 2.98, 10.03], "O27": [7.76, 8.87, 10.9], "O28": [2.24, 0.09, 9.33], "O29": [3.18, 11.22, 0.6], "O30": [6.79, 10.86, 7.37], "O31": [3.06, 5.73, 0.04], "O32": [0.88, 8.82, 4.51], "O33": [1.3, 3.81, 8.76], "O34": [4.83, 3.07, 6.74], "O35": [3.97, 6.83, 6.81], "O36": [10.84, 1.75, 5.72], "O37": [5.46, 8.34, 3.36], "O38": [3.59, 8.27, 0.69], "O39": [1.95, 7.58, 9.74], "O40": [10.67, 0.25, 8.13], "O41": [9.93, 7.79, 8.66], "O42": [2.42, 6.94, 3.24], "O43": [9.62, 3.89, 3.94], "O44": [1.74, 13.85, 0.25], "O45": [2.19, 4.71, 5.31], "O46": [6.28, 3.77, 1.0], "O47": [10.16, 11.2, 3.99], "O48": [0.96, -0.41, 6.83], "O49": [0.28, 11.16, 10.4], "O50": [0.02, 6.1, 3.89], "O51": [5.96, 10.94, -0.27], "O52": [9.46, 11.41, 1.33], "O53": [9.42, 10.22, 6.47], "O54": [11.48, 5.94, 9.88], "O55": [5.78, 5.48, 8.02], "O56": [9.65, 5.66, 1.39], "O57": [6.95, 8.0, 7.32], "O58": [5.99, 10.86, 4.99], "O59": [8.29, 12.49, 5.51], "O60": [6.77, 7.04, 0.91], "O61": [4.46, 1.14, -0.2], "O62": [4.41, 9.28, 7.78], "O63": [10.13, 8.52, 2.48], "Sr64": [3.89, 3.49, 0.31], "Sr65": [10.22, 7.59, -0.14], "Sr66": [6.01, 0.56, 9.74], "Sr67": [2.36, 1.96, 3.14], "Sr68": [8.29, 5.99, 7.67], "Sr69": [3.59, 9.28, 10.15], "Sr70": [4.72, 6.38, 1.99], "Sr71": [8.01, 7.13, 2.96], "Sr72": [2.77, 2.01, 7.79], "Sr73": [3.09, 5.48, 8.91], "Sr74": [3.0, 9.61, 2.59], "Sr75": [2.31, 8.43, 6.42], "Sr76": [10.79, 1.31, -0.15], "Sr77": [4.66, 5.04, 5.36], "Sr78": [9.36, 1.48, 3.55], "Sr79": [5.55, 1.36, 5.23], "Sr80": [10.24, 8.23, 5.43], "Sr81": [8.5, 9.7, 8.68], "Sr82": [-0.11, 4.65, 6.13], "Sr83": [9.02, 2.29, 7.72], "Sr84": [8.36, 4.29, -0.25], "Ti85": [6.25, 9.88, 3.34], "Ti86": [-0.22, 4.34, 9.6], "Ti87": [1.97, 5.11, 3.6], "Ti88": [6.66, 7.31, 10.78], "Ti89": [2.22, 7.31, 0.08], "Ti90": [5.35, 7.49, 7.83], "Ti91": [0.61, 7.66, 3.21], "Ti92": [0.2, 7.6, 8.84], "Ti93": [10.5, 12.01, 5.73], "Ti94": [10.42, 4.31, 2.32], "Ti95": [2.57, 0.51, -0.16], "Ti96": [5.1, 0.06, 1.31], "Ti97": [4.94, 10.64, 6.63], "Ti98": [9.34, 10.14, 2.73], "Ti99": [2.25, -0.34, 5.41], "Ti100": [7.82, 10.8, 5.8], "Ti101": [5.7, 3.65, 8.21], "Ti102": [0.48, 11.2, 8.55], "Ti103": [7.86, 11.07, 0.25], "Ti104": [7.96, 4.55, 4.74], "Ti105": [6.44, 2.46, 2.19], "Li106": [0.93, 4.55, 0.67]}}, "gap_in_hse06_ev": 4.64, "gap_in_r2scan_ev": 3.29, "levels": [{"charges": "+1/0", "above_valence_edge_in_hse06_ev": 3.8, "below_conduction_edge_in_hse06_ev": 0.84, "above_valence_edge_in_r2scan_ev": 3.1, "notes_on_hse06": ["Here a carrier lies mainly on the film's atoms beyond the defect's first neighbours at charge 0, in a trap that the film has anyway or that the defect made."]}], "states_in_hse06": [{"charge": "+1", "unpaired_electrons": 0, "lowest_of_the_charges_tried_at_fermi_levels": "below 3.80 eV", "formation_energy_in_r2scan_ev": -3.98, "correction_included_in_hse06_ev": 0.14, "bonds_of_the_added_Li": "O at 1.88, O at 1.89, O at 1.90 Å", "unpaired_electrons_tried_in_either_method": [0], "starts": {"HSE06": 1, "r²SCAN": 7}, "largest_force_ev_per_angstrom": 0.04, "relaxed_positions_of_atoms_that_moved_over_0.15_angstrom": {"O4": [0.32, 6.99, 7.25], "O21": [0.8, 3.95, 2.6], "O22": [0.76, 9.47, 8.32], "O26": [10.72, 3.05, 10.31], "O28": [2.23, 0.26, 9.35], "O31": [2.88, 5.66, 0.09], "O33": [1.35, 4.0, 8.61], "O44": [1.85, 14.04, 0.27], "O46": [6.48, 3.67, 0.99], "O49": [0.35, 11.3, 10.45], "Sr64": [4.15, 3.56, 0.33], "Sr70": [4.63, 6.51, 2.02], "Sr74": [2.89, 9.71, 2.51], "Sr76": [10.68, 1.14, -0.1], "Ti95": [2.64, 0.67, -0.17], "Li106": [0.98, 3.68, 0.74]}}, {"charge": "0", "unpaired_electrons": 1, "carriers": "some trapped elsewhere in the film", "lowest_of_the_charges_tried_at_fermi_levels": "above 3.80 eV", "formation_energy_in_r2scan_ev": -0.88, "bonds_of_the_added_Li": "O at 1.88, O at 1.88, O at 1.90 Å", "atoms_with_most_spin": [{"atom": "Ti93", "spin": 0.81, "from_the_added_atom_angstrom": 6.5, "bonds": "O at 1.81, O at 2.01, O at 2.05, O at 2.15, O at 2.16, O at 2.38 Å"}], "unpaired_electrons_tried_in_either_method": [1], "starts": {"HSE06": 2, "r²SCAN": 14}, "largest_force_ev_per_angstrom": 0.021, "relaxed_positions_of_atoms_that_moved_over_0.15_angstrom": {"O17": [10.09, 4.34, 7.89], "O21": [0.81, 3.95, 2.61], "O26": [10.7, 3.06, 10.32], "O28": [2.25, 0.31, 9.39], "O33": [1.35, 3.99, 8.62], "O40": [10.66, 0.21, 8.33], "O44": [1.84, 14.03, 0.28], "O46": [6.48, 3.67, 0.98], "O48": [1.09, -0.34, 6.96], "O49": [0.42, 11.25, 10.47], "O52": [9.48, 11.3, 1.22], "O59": [8.18, 12.48, 5.4], "Sr64": [4.14, 3.55, 0.34], "Sr70": [4.63, 6.51, 2.02], "Sr74": [2.89, 9.72, 2.54], "Sr76": [10.7, 1.09, -0.22], "Sr83": [9.03, 2.21, 7.58], "Li106": [0.94, 3.63, 0.77]}}]}